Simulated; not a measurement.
{"formula": "Tl2OsCl4F2", "space_group": "C2/m", "property": "orbital make-up of the electronic states", "method": {"name": "r²SCAN+rVV10, with Löwdin's projections of the states", "program": "our DFT code", "known_error": "In our tests on 61 crystals, our DFT code and VASP agreed within 0.05 eV on a centre and 1 point on a share nine times in ten, but another choice of orbitals often changes a share by 10 to 60% of itself, and typically moves a centre by 0.1 eV, or by 0.3 for an early metal's d and 0.7 for a metal's p."}, "notes": ["Our DFT code projects the states on free atoms' orbitals, made orthogonal by Löwdin's method, and our own script averages over energy, so counts and shares are approximate.", "A shell's centre is the mean energy of the middle 80% of its filled states, over all its element's atoms, and its marks are the means around their 10% and 90% points. Its count includes its share of the bonds, so a formally empty shell has one too.", "What a shell has below the lowest energy that is counted, as in the 2s bands of N, O and F, is left out, so its count can be short.", "Energies are from the valence-band top, and states are counted down to −12 eV, or −17 for Tl 6s. A shell may have gaps between its marks, so its centre is a mean and needn't be a level. Weight in a distant band can pull a mark far out, and the centre too.", "The shares of the highest filled and the lowest empty state are means over any states that are degenerate with them. Those within 0.3 eV can differ, since a flatter band nearby can outweigh that state.", "The rest of the states lies in shells that aren't named, such as most elements' outer s, or in no orbital, as between the atoms. Most metals' empty p shells aren't projected on, so their neighbours' counts and shares take in part of that weight.", "These states are calculated without spin–orbit coupling, which would split Os 5d and Tl 6p.", "The remaining notes are on the crystal's structure and ground state.", "Without a U, the gap in r²SCAN+rVV10 of a compound with moments on an open d shell can be several times too narrow.", "With spin–orbit coupling a gap in r²SCAN+rVV10 is usually too narrow, so it needn't be nearer the real one than the gap without.", "The magnetic orders were compared without spin–orbit coupling, which is strong on Os, and can change which is lowest.", "r²SCAN+rVV10 can choose the wrong magnetic order, or give one to a crystal that really has none."], "values": {"filled_shells": {"Tl 6s": {"electrons_per_atom": 1.9, "centre_eV": -3.92, "lower_mark_eV": -6.2, "upper_mark_eV": -1.8}, "Tl 6p": {"electrons_per_atom": 0.5, "centre_eV": -3.81, "lower_mark_eV": -6.1, "upper_mark_eV": -1.2}, "Os 5d": {"electrons_per_atom": 5.8, "centre_eV": -3.55, "lower_mark_eV": -6.8, "upper_mark_eV": -0.4}, "Cl 3p": {"electrons_per_atom": 5.3, "centre_eV": -3.41, "lower_mark_eV": -5.7, "upper_mark_eV": -1.8}, "F 2p": {"electrons_per_atom": 5.5, "centre_eV": -5.25, "lower_mark_eV": -7.2, "upper_mark_eV": -3.0}}, "shares_within_0.3_eV_of_the_valence_band_top_percent": {"Os 5d": 58, "Cl 3p": 32, "Tl 6s": 5, "Tl 6p": 4, "the rest": 1}, "shares_within_0.3_eV_of_the_conduction_band_bottom_percent": {"Os 5d": 73, "F 2p": 14, "Cl 3p": 10, "Tl 6p": 2, "the rest": 1}, "shares_of_the_highest_filled_state_percent": {"Os 5d": 56, "Cl 3p": 34, "Tl 6s": 6, "Tl 6p": 3, "the rest": 1}, "shares_of_the_lowest_empty_state_percent": {"Os 5d": 74, "F 2p": 12, "Cl 3p": 8, "Tl 6p": 5, "the rest": 1}}, "structure": {"cell": {"a": 10.909, "b": 6.875, "c": 5.483, "beta": 99.59}, "sites": [["Tl", "4i", 0.3354, 0, 0.6939], ["Os", "2a", 0, 0, 0], ["Cl", "8j", 0.0988, 0.2436, 0.8041], ["F", "4i", 0.1377, 0, 0.2656]], "relaxed_in": "r²SCAN+rVV10", "starting_structure": "a calculated one from the Alexandria database"}, "ground_state": {"method": "r²SCAN+rVV10", "program": "our DFT code", "energy_above_hull_meV_per_atom": 9, "magnetic_order": "antiferromagnetic"}, "run_times": {"this_property": ["Our DFT code, r²SCAN+rVV10 single point with density of states (18 atoms, 5×5×5 k-mesh, 10×10×10 k-mesh for the density of states, spin-polarised): 2.8 min on 16 vCPUs (Intel Xeon)."]}}